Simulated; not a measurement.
{"formula": "Ag2TeO4", "space_group": "C2/c", "property": "band gap", "method": {"name": "HSE06, without phonons or spin–orbit coupling, but for the values that name the coupling", "program": "dft", "known_error": "In our tests on 80 compounds of Cu or Ag, HSE06 missed the measured gap by 0.35 eV on average, and was usually too narrow."}, "notes": ["The change that spin–orbit coupling makes to the gap is from HSE06 made self-consistent with it."], "caution": "The crystal's structure or ground state is in some doubt; see the notes after the results.", "values": {"band_gap_eV": 1.25, "gap_type": "direct", "valence_top_at": "Γ", "conduction_bottom_at": "Γ", "least_direct_gap_eV": 1.25, "band_gap_with_spin_orbit_eV": 1.23, "least_direct_gap_with_spin_orbit_eV": 1.23}, "structure": {"cell": {"a": 8.994, "b": 9.294, "c": 13.72, "beta": 90.92}, "sites": [["Ag", "4e", 0, 0.0404, 0.25], ["Ag", "4e", 0, 0.7194, 0.25], ["Ag", "8f", 0.1335, 0.3522, 0.5679], ["Ag", "8f", 0.1774, 0.4399, 0.3252], ["Te", "4a", 0, 0, 0], ["Te", "8f", 0.2064, 0.2932, 0.1042], ["O", "8f", 0.0423, 0.1548, 0.0961], ["O", "8f", 0.0842, 0.4396, 0.1504], ["O", "8f", 0.1213, 0.0756, 0.8927], ["O", "8f", 0.1604, 0.1125, 0.5469], ["O", "8f", 0.1645, 0.3454, 0.9665], ["O", "8f", 0.2363, 0.2862, 0.7749]], "relaxed_in": "r²SCAN", "starting_structure": "a calculated one from the Materials Project"}, "ground_state": {"method": "r²SCAN", "program": "dft", "energy_above_hull_meV_per_atom": 0, "band_gap_eV": 0.27, "band_gap_with_spin_orbit_eV": 0.25, "magnetic_order": "none"}, "notes_on_the_results": {"notes": ["The coupling changes the ground state's gap by at most a third, and on average narrows its direct gaps by under a third of the least one, so the bands are taken not to be inverted by it.", "The remaining notes are on the crystal's structure and ground state.", "The ground state's band edges weren't searched for again with spin–orbit coupling, so its gap with that may be too wide."]}, "run_times": {"this_property": ["HSE06 single point with band energies, 2 runs (42 atoms): 59 s (16 k-points, bands at 4 k-points) and 1.8 min (30 k-points, bands at 5 k-points) on 32 vCPUs (AMD EPYC).", "HSE06 single point with band energies (42 atoms, 9 k-points, bands at 6 k-points): 84 s on 16 vCPUs (AMD EPYC).", "HSE06+SOC single point (42 atoms, 16 k-points): 5.1 min on 32 vCPUs (AMD EPYC).", "Together these used 4.6 vCPU-hours."]}}